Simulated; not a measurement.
{"what": "Modifying a surface, as before an etch: added N, on bare Mo(100)", "coverage": "4 N atoms in the cell, which is 5.1 per nm², or 1/2 for each (1×1) cell of the unreconstructed face", "series": "The coverage changes, through 1, 2, 4, 6, 8 and 12 in the cell.", "method": "Plane-wave PAW DFT in our DFT code, with a smooth cutoff centred on 570 eV, a shifted 4×4 mesh, a dipole correction, and Gaussian smearing of 0.2 eV, extrapolated to zero. Slabs and gases were relaxed in r²SCAN+rVV10. RPBE and rev-vdW-DF2 are single points on the r²SCAN+rVV10 structures and lattice, and of those only rev-vdW-DF2 has dispersion. The cell keeps the untreated lattice, so a modified layer can be strained. Energies have no zero-point, thermal or spin–orbit terms, and none is a barrier. Each slab's energy had a search for lower electronic states, spin-polarised ones included. Each gas is the lowest of a few shapes, in each functional's own lowest spin, which needn't be the measured ground state.", "starting_surface": "Mo₅₆, over 79.1 Å². The slab was cut from the bulk crystal, with 7 atomic layers. The lowest 2 are held at the bulk's places. It lacks any reconstruction that needs a larger cell or another number of atoms, which the real clean face can have.", "search": "Basin hopping with short anneals, on the learned potentials PET-MAD-XS and PET-MAD-S (1.6), which have no spin, tried 7,571 structures, with the added atoms on the surface, in its bonds and beneath it. The surface's own atoms could move, but none was added or lost. A structure didn't count if a molecule had come off, if two like added atoms had bonded, if one lay among the held atoms, or if it stood over 6 Å above the starting top. DFT calculated 14 of them and relaxed 3, with PET-MAD-S choosing the optimiser's steps. The lowest in this cell needn't be the real surface's form, nor one that it can reach.", "known_errors": "This kind's check against measurements passed for structures, and missed for energies and levels. In r²SCAN+rVV10, 25 bond lengths of adatoms on metals, Si and Ge were off by a mean 1.3% (0.03 Å), and the commonest site was right in all 30 layers, though for I on Ni(100) the lowest structure was a rebuilt one, and not the measured overlayer. It overbound H, O, Cl and I on metals by a mean 12% of the bond to the free atom (0.41 eV in 14 cases, against a mark of 8%), and by 28% in the four with a halogen. On those 14, rev-vdW-DF2 erred by 12% and RPBE by 5%. They take the lowest calculated coverage, which can be below the measured one. In r²SCAN+rVV10, eight changes of a work function, ionisation energy or electron affinity were off by a mean 38% (0.51 eV, against a mark of 25%), and 11 of 12 measured signs were right. The largest error was 87% (2.6 eV), for O on diamond, where the search found a rebuilt layer that the real surface needn't have. Against nine measured enthalpies of reactions among main-group gases, the bare electronic energies were off by a mean 2% (0.16 eV) in r²SCAN+rVV10, 8% in RPBE, 5% in rev-vdW-DF2 and 2% in HSE06. Against four of tungsten's fluorides, which also lack spin–orbit coupling, r²SCAN+rVV10 overbound by a mean 7% (0.9 eV). Removal energies haven't been checked against measurements, and aren't etch rates. They can jump by several eV between coverages, with how well the hole heals. Of about 1,600 whose remaining atoms another calculation also reached, a fifth were over 10% lower with the rest in its lowest known form. RPBE's removal energies can be far below the others'. In one test each on Si, TiN and HfO₂, relaxing the slabs in RPBE at its own volume raised them by 1, 5 and 19% (up to 0.65 eV), which closed under a fifth of that difference. A second search, twice as hard and from another seed, ended over 0.05 eV a cell above or below the first in 3 of 78 plain overlayers, and in 33 of 76 rebuilt layers. Those 33 differed by a median 3% of the mean reaction energy (0.04 eV), and four by over 10%. On the same structures and one k-point, VASP differed from our DFT code by a mean 0.7% in both 173 reaction energies (0.01 eV) and 100 removal energies (0.03 eV). ", "doubts": ["Some of these results are doubtful; see the notes after them."], "lowest_structure_in_r²SCAN+rVV10": "The added atoms lie on the surface, and break none of its back bonds.", "reaction_energies_eV (negative is downhill)": [{"reaction": "1/2 N₂(g) → N(surface)", "mean_from_the_starting_surface": {"r²SCAN+rVV10": -2.73, "RPBE": -2.14, "rev-vdW-DF2": -2.58}, "methods_on_its_sign": "they agree", "mean_from_2_to_4_in_the_cell": {"r²SCAN+rVV10": -2.82, "RPBE": -2.23, "rev-vdW-DF2": -2.64}}, {"reaction": "N(g) → N(surface)", "mean_from_the_starting_surface": {"r²SCAN+rVV10": -7.52, "RPBE": -7.19, "rev-vdW-DF2": -7.73}, "methods_on_its_sign": "they agree"}, {"reaction": "NH₃(g) → N(surface) + 3/2 H₂(g)", "mean_from_the_starting_surface": {"r²SCAN+rVV10": -1.73, "RPBE": -1.33, "rev-vdW-DF2": -1.74}, "methods_on_its_sign": "they agree"}], "taking_off_an_atom": {"about": "The energy to take one atom of the surface into the gas, alone or with ligands from within 5 Å. PET-MAD-S ranked up to 12 unlike atoms that have enough within that reach, mostly with only their own and the nearest others, and DFT relaxed what the easiest of those left behind. That had no further search, so each value is an upper bound on its reaction's energy in this cell. A lone atom was taken from a modified site. Bonds and moves are net changes, since a like atom can drop into the hole. Only these products were tried.", "from_this_surface": [{"leaves_as": "Mo(g)", "its_unpaired_electrons_in_r²SCAN+rVV10": 6, "energy_eV": {"r²SCAN+rVV10": 7.27, "RPBE": 6.76, "rev-vdW-DF2": 7.97}, "methods_on_the_sign": "they agree", "bonds_cut": {"Mo–Mo": 4, "Mo–N": 2}, "net_bonds_gained_by_the_rest": {"Mo–N": -1}, "atoms_tried": 2, "largest_move_of_the_rest_Å": 0.48, "doubts": ["Some of these results are doubtful; see the notes after them."], "notes_on_the_results": {"doubts": ["It's magnetic in r²SCAN+rVV10 (11.9 μB over all atoms) but hardly or not at all in RPBE, so that may be r²SCAN's known excess of magnetism."]}}], "from_the_starting_surface": [{"leaves_as": "Mo(g)", "its_unpaired_electrons_in_r²SCAN+rVV10": 6, "energy_eV": {"r²SCAN+rVV10": 6.42, "RPBE": 5.95, "rev-vdW-DF2": 7.12}, "methods_on_the_sign": "they agree", "bonds_cut": {"Mo–Mo": 6}, "atoms_tried": 3, "largest_move_of_the_rest_Å": 0.22, "doubts": ["Some of these results are doubtful; see the notes after them."], "notes_on_the_results": {"doubts": ["It's magnetic in r²SCAN+rVV10 (11.4 μB over all atoms) but hardly or not at all in RPBE, so that may be r²SCAN's known excess of magnetism."]}}]}, "the_modified_layer": {"about": "All in r²SCAN+rVV10, as means over each group. For the surface's own atoms, two numbers are the values before and after the modification. Bonds are judged by distance. A back bond joins two of the starting surface's atoms, other than H and terminal groups, and counts as broken once it's 25% longer or another atom has gone into it. ICOHP (more negative for a stronger covalent bond, and not a bond energy) and the bond order ICOBI come from our DFT code's own, still provisional projection, and compare only between bonds of the same elements. Bader's charges are left out where their basins are in doubt. Löwdin's depend on the projection, and show only trends.", "added_atoms": [{"atoms": "4 N, bonded to 5 Mo", "height_over_those_Å": 0.76, "Bader_charge_e": -1.49, "Löwdin_charge_e": -0.81, "N–Mo": {"length_Å": 2.226, "range_Å": [2.07, 2.4], "ICOHP_eV": -3.23, "ICOBI": 0.5}}], "lowest_and_highest_added_atom_over_the_starting_top_Å": [0.54, 0.54], "mean_distance_to_the_nearest_like_added_atom_Å": {"N": 4.45}, "the_surface's_atoms": [{"atoms": "4 Mo, bonded to 1 N of the added atoms", "rise_Å": -0.08, "Bader_charge_e": [0.05, 0.31], "change_of_Löwdin_charge_e": 0.14, "back_bonds_an_atom": {"before": 8.0, "kept": 8.0}, "kept_back_bonds": {"to": "Mo", "length_Å": [2.695, 2.727], "ICOHP_eV": [-2.1, -1.85], "ICOBI": [0.547, 0.476]}}, {"atoms": "8 Mo, bonded to 2 N of the added atoms", "rise_Å": 0.12, "Bader_charge_e": [-0.1, 0.48], "change_of_Löwdin_charge_e": 0.34, "size_of_the_Hirshfeld_moment_μB": [0, 0.07], "back_bonds_an_atom": {"before": 6.0, "kept": 6.0}, "kept_back_bonds": {"to": "Mo", "length_Å": [2.713, 2.866], "ICOHP_eV": [-2.18, -1.53], "ICOBI": [0.605, 0.444]}}], "broken_back_bonds_in_the_cell": 0, "the_cell's_net_and_summed_absolute_moments_μB": {"before": [6.67, 10.8], "after": [7.78, 12.2], "note": "9.3 of that last sum lies on the held atoms at the slab's back, and not in the modified layer."}}, "levels_eV": {"work_function_before_and_after": {"r²SCAN+rVV10": [4.15, 3.47], "RPBE": [3.91, 3.31], "rev-vdW-DF2": [4.36, 3.81]}, "its_change": {"r²SCAN+rVV10": -0.68, "RPBE": -0.6, "rev-vdW-DF2": -0.54}}, "other_structures": {"others_that_r²SCAN+rVV10_relaxed_to_within_0.01_to_0.2_eV_a_cell": 0, "some_with_other_sites_or_bonds (which needn't be the next lowest)": [{"r²SCAN+rVV10_energy_above_this_one_eV_a_cell": 0.98, "added_atoms": "3 N bonded to 5 Mo; 1 N bonded to 4 Mo. Broken bonds of the surface's own: 0."}]}, "structure": {"about": "Relaxed in r²SCAN+rVV10, in Cartesian Å, and without its 32 deepest atoms.", "cell": [[8.893, 0.0, 0.0], [0.0, 8.893, 0.0], [0.0, 0.0, 29.0]], "added": ["N 6.67 6.67 11.85", "N 2.22 2.22 11.85", "N 2.22 6.67 11.85", "N 6.67 2.22 11.85"], "others": ["Mo 6.67 0.14 11.42", "Mo 2.22 4.58 11.42", "Mo 2.22 8.76 11.42", "Mo 8.75 6.67 11.42", "Mo 0.14 2.22 11.42", "Mo 4.31 2.22 11.42", "Mo 6.67 4.31 11.42", "Mo 4.58 6.67 11.42", "Mo 4.45 4.45 9.93", "Mo 8.89 8.89 9.93", "Mo 0.00 4.45 9.93", "Mo 4.45 0.00 9.93", "Mo 2.22 6.67 9.77", "Mo 6.67 2.22 9.77", "Mo 6.67 6.67 9.77", "Mo 2.22 2.22 9.77", "Mo 2.22 4.43 8.27", "Mo 6.67 8.88 8.27", "Mo 0.01 6.67 8.27", "Mo 4.46 2.22 8.27", "Mo 8.88 2.22 8.27", "Mo 2.22 0.01 8.27", "Mo 6.67 4.46 8.27", "Mo 4.43 6.67 8.27"]}, "notes_on_the_results": {"doubts": ["It's magnetic in r²SCAN+rVV10 (12.2 μB over all atoms) but hardly or not at all in RPBE, so that may be r²SCAN's known excess of magnetism.", "Of the starting surface: It's magnetic in r²SCAN+rVV10 (10.8 μB over all atoms) but hardly or not at all in RPBE, so that may be r²SCAN's known excess of magnetism."]}, "run_times": ["r²SCAN+rVV10 relaxation of the starting surface in our DFT code, with other functionals' single points (56 atoms): 2,791 s on 32 vCPUs (AMD EPYC).", "r²SCAN+rVV10 relaxations of a gas in our DFT code, with other functionals' single points, 5 runs (1 to 4 atoms): 29 to 924 s each on 8 vCPUs (AMD EPYC, Intel Xeon).", "r²SCAN+rVV10 relaxations with the treatment undone, in our DFT code (56 atoms): 3,124 s on 32 vCPUs (AMD EPYC 9755).", "r²SCAN+rVV10 relaxations of the surfaces that products leave behind, in our DFT code, with other functionals' single points, 2 runs (55 to 59 atoms): 1,841 to 3,263 s each on 32 vCPUs (AMD EPYC, Intel Xeon).", "basin hopping on the learned potentials PET-MAD-XS and PET-MAD-S (1.6), 2 runs (60 atoms): 397 to 401 s each on 16 vCPUs (AMD EPYC).", "r²SCAN+rVV10 relaxations of a coverage's candidates in our DFT code, with other functionals' single points (60 atoms): 4,629 s on 32 vCPUs (AMD EPYC)."]}